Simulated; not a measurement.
{"formula": "Ti4Ni3Rh2", "space_group": "C2/m", "property": "orbital make-up of the electronic states", "method": {"name": "r²SCAN, with Löwdin's projections of the states", "program": "our DFT code", "known_error": "In our tests on 61 crystals, our DFT code and VASP agreed within 0.05 eV on a centre and 1 point on a share nine times in ten, but another choice of orbitals often changes a share by 10 to 60% of itself, and typically moves a centre by 0.1 eV, or by 0.3 for an early metal's d and 0.7 for a metal's p."}, "notes": ["Our DFT code projects the states on free atoms' orbitals, made orthogonal by Löwdin's method, and our own script averages over energy, so counts and shares are approximate.", "A shell's centre is the mean energy of the middle 80% of its filled states, over all its element's atoms, and its marks are the means around their 10% and 90% points. Its count includes its share of the bonds, so a formally empty shell has one too.", "Energies are from the Fermi level, and states are counted down to −12 eV, or −17 for Ti 3d. A shell may have gaps between its marks, so its centre is a mean and needn't be a level. Weight in a distant band can pull a mark far out, and the centre too.", "Densities of states are of both spins, and are converged to about 5%, except beside narrow peaks and in dips. Those at the Fermi level are averaged over about 0.1 eV, so beside a steep edge they take in its tail.", "The rest of the states lies in shells that aren't named, such as most elements' outer s, or in no orbital, as between the atoms. Most metals' empty p shells aren't projected on, so their neighbours' counts and shares take in part of that weight."], "caution": "The crystal's structure or ground state is in some doubt; see the notes after the results.", "structure": {"cell": {"a": 8.081, "b": 3.847, "c": 8.059, "beta": 102.64}, "sites": [["Ti", "4i", 0.0354, 0, 0.3438], ["Ti", "4i", 0.3399, 0, 0.1162], ["Ni", "2a", 0, 0, 0], ["Ni", "4i", 0.3425, 0, 0.4455], ["Rh", "4i", 0.3184, 0, 0.7798]], "relaxed_in": "r²SCAN", "starting_structure": "a calculated one from the Alexandria database"}, "values": {"filled_shells": {"Ti 3d": {"electrons_per_atom": 2.9, "centre_eV": -2.35, "lower_mark_eV": -4.5, "upper_mark_eV": -0.3}, "Ni 3d": {"electrons_per_atom": 8.8, "centre_eV": -2.16, "lower_mark_eV": -3.7, "upper_mark_eV": -1.1}, "Rh 4d": {"electrons_per_atom": 8.3, "centre_eV": -3.47, "lower_mark_eV": -4.7, "upper_mark_eV": -1.5}}, "states_at_the_fermi_level_per_eV_per_atom": 0.8, "mean_states_per_eV_per_atom_in_ranges_from_the_fermi_level": {"−1.5 to 0 eV": 0.96, "−0.3 to 0 eV": 0.82, "0 to 0.3 eV": 0.87, "0 to 1.5 eV": 1.1}, "shares_at_the_fermi_level_percent": {"Ti 3d": 57, "Ni 3d": 18, "Rh 4d": 10, "the rest": 14}, "states_at_the_fermi_level_per_eV_per_atom_of_its_element": {"Ti 3d": 1.04, "Ni 3d": 0.44, "Rh 4d": 0.37}}, "ground_state": {"method": "r²SCAN", "program": "our DFT code", "energy_above_hull_meV_per_atom": 95, "magnetic_order": "ferromagnetic", "kind_of_order_is_decided_in_this_method": false}, "notes_on_the_results": {"notes": ["Within 1.5 eV of the Fermi level the density of states, per eV and atom and averaged over about 0.1 eV, is highest (1.71) at −1.30 eV. Within 1.5 eV of the Fermi level it is lowest (0.61) at −0.45 eV.", "The remaining notes are on the crystal's structure and ground state.", "The magnetic order is undecided, since the lowest states are too close to rank with confidence. DFT often gives a metal weak moments that the real one lacks, so this one's may not be real."]}, "run_times": {"this_property": ["Our DFT code, r²SCAN single point with density of states (9 atoms, 500 k-points, 3,249-point k-mesh for the density of states, spin-polarised): 3.6 min on 16 vCPUs (Intel Xeon)."]}}